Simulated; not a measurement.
{"formula": "NaLaEuH6", "space_group": "P3", "property": "magnetic ground state among collinear orders", "method": {"name": "r²SCAN", "program": "dft", "known_error": "On compounds whose moments are Eu's in our tests, it told rightly whether a magnet has a net moment or is an antiferromagnet in 40 of 65, gave a net moment to 25 of the 51 antiferromagnets, and gave moments to all 6 that have no magnetic order. Its competing phases and elements may have used any of our builds. Put on one zero, their energies agreed within 0.13 meV per atom in nine of ten, but about one magnetic run in fifty ended in another state."}, "notes": ["The moments are spins alone, and a site's is that within a sphere whose radius is about 0.4 of its atom's shortest bond.", "r²SCAN can make the volume of a compound of divalent Eu 5% too small.", "r²SCAN puts europium's filled 4f states too high, so the real gap may be much wider than r²SCAN's."], "caution": "Some of these results are doubtful; see the notes after them.", "values": {"magnetic_order": "ferromagnetic", "kind_of_order_is_decided_in_this_method": true, "net_moment_μB_per_formula_unit": 7.0, "magnetisation_T": 0.68, "site_moments_μB": {"Eu": 6.61}, "list_of_orders": [{"order": "parallel spins", "energy_meV_per_magnetic_atom": 0}, {"order": "spins opposed in all of the Eu–Eu pairs at 3.80 Å and none at 6.05 Å", "energy_meV_per_magnetic_atom": 2.9}, {"order": "spins opposed in none of the Eu–Eu pairs at 3.80 Å and 2/3 at 6.05 Å", "energy_meV_per_magnetic_atom": 3.7}, {"order": "spins opposed in all of the Eu–Eu pairs at 3.80 Å and 1/3 at 6.05 Å", "energy_meV_per_magnetic_atom": 3.8}]}, "structure": {"cell": {"a": 6.047, "c": 3.799}, "sites": [["Na", "1a", 0, 0, 0], ["La", "1b", "1/3", "2/3", 0.3459], ["Eu", "1c", "2/3", "1/3", 0.8313], ["H", "3d", 0.095, 0.4109, 0.8468], ["H", "3d", 0.3799, 0.2944, 0.331]], "relaxed_in": "r²SCAN", "starting_structure": "a calculated one, made by putting other elements into a structure from the Materials Project or the Crystallography Open Database and relaxing it with the learned potential PET-OMat"}, "ground_state": {"method": "r²SCAN", "program": "dft", "energy_above_hull_meV_per_atom": 9}, "notes_on_the_results": {"notes": ["By their coarse meshes of k-points, the list's energies can be several meV off.", "This is the lowest state found from seven collinear starts. The list's distances and energies, per Eu, are from rougher runs with fewer k-points, on the structure relaxed from parallel spins. With the full k-points, and relaxed only where that promised a gain, the best other state lies 3.0 meV per Eu higher. The list leaves out further states, from +4.2 up."]}}